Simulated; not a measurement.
{"formula": "Fr4PuO5", "space_group": "I4", "property": "magnetic ground state among collinear orders", "method": {"name": "r²SCAN+rVV10", "program": "dft", "known_error": "On compounds of Ce, Yb and the actinides in our tests, it told rightly whether a magnet has a net moment or is an antiferromagnet in 29 of 41, and gave moments to 30 of 43 that have no magnetic order."}, "notes": ["The moments are spins alone, and a site's is that within a sphere whose radius is about 0.4 of its atom's shortest bond.", "A label such as O1 counts that element's sites, in the structure's order.", "The values with spin–orbit coupling rest on a further run, with no atom moved and the spins started along c. All the others leave it out. A small change in an actinide's spin doesn't show that the coupling matters little.", "Nearly all the compounds of Fr from which the hull is built are copies of like elements' compounds, so a missing competing phase is likelier than usual.", "A partly filled 5f shell has several states in r²SCAN, and a calculation can end in one that is up to 0.1 eV per atom above the lowest, with another gap and another ranking of the magnetic orders.", "The moments on plutonium are the spins alone, without the orbital moment, which opposes the spin and is usually as large or larger. The real moments on plutonium, and their order, may be quite different, or they may vanish.", "r²SCAN puts the filled 5f levels of plutonium too high and the empty ones too low, so the real gap may be much wider than r²SCAN's, as it was by 1.5 to 2 eV in our tests of three dioxides."], "caution": "Some of these results are doubtful; see the notes after them.", "values": {"magnetic_order": "antiferromagnetic", "kind_of_order_is_decided_in_this_method": true, "net_moment_μB_per_formula_unit": 0.0, "site_moments_μB": {"Pu": [1.87, -1.87], "O1": [0.03, -0.03], "O2": [0.09, -0.09]}, "with_spin_orbit": {"sizes_of_spin_moments_μB": {"Pu": 1.66}}, "without_it_on_the_same_k_points": {"sizes_of_spin_moments_μB": {"Pu": 1.87}}, "list_of_orders": [{"order": "the ground state's order (spins opposed in all of the Pu–Pu pairs at 6.08 Å and half at 7.09 Å)", "energy_meV_per_magnetic_atom": -3.1}, {"order": "parallel spins", "energy_meV_per_magnetic_atom": 0}, {"order": "spins opposed in none of the Pu–Pu pairs at 6.08 Å and half at 7.09 Å", "energy_meV_per_magnetic_atom": 0.1}, {"order": "spins opposed in none of the Pu–Pu pairs at 6.08 Å and all at 7.09 Å", "energy_meV_per_magnetic_atom": 0.2}]}, "structure": {"cell": {"a": 9.056, "c": 6.077}, "sites": [["Fr", "8c", 0.0925, 0.2993, 0], ["Pu", "2a", 0, 0, 0.4771], ["O", "2a", 0, 0, 0.1375], ["O", "8c", 0.0753, 0.2061, 0.5031]], "relaxed_in": "r²SCAN+rVV10", "starting_structure": "a guess, made by putting other elements into another crystal's structure, with its cell estimated from like compounds, by learned potentials and a fit to DFT's volumes"}, "ground_state": {"method": "r²SCAN+rVV10", "program": "dft", "energy_above_hull_meV_per_atom": 11}, "notes_on_the_results": {"notes": ["By their coarse meshes of k-points, the list's energies can be several meV off.", "Spins are opposed in all of the Pu–Pu pairs at 6.08 Å and in half at 7.09 Å. The spins form alternating (101) layers, 5.0 Å apart. With its spins parallel, the net moment is 2.00 μB per formula unit, which counts the spin outside the spheres too.", "This is the lowest state found from five collinear starts. The list's distances and energies, per Pu, are from rougher runs with fewer k-points, on the structure relaxed from parallel spins. With the full k-points, and relaxed only where that promised a gain, this state lies 3.0 meV per Pu below parallel spins. Relaxing this order promised next to no gain, so its structure is the one to which the parallel start relaxed. The list leaves out the state without moments, which lies at +798."]}}